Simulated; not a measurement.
{"formula": "Nb2SnC", "space_group": "P6_3/mmc", "property": "relaxed structure and ground state", "method": {"name": "MS2", "program": "VASP 6.6.1", "in_general": "The crystal is relaxed with density functional theory in VASP, a plane-wave PAW code, using MS2, a meta-GGA functional, with spin. DFT starts from a learned potential's guess (PET-MAD or PET-OMat) where that lies near the starting structure, and from the starting structure too where the guess goes far. A few collinear magnetic orders are tried wherever a moment survives, and the relaxation keeps the starting symmetry unless such an order lowers it. All this is at 0 K, for perfectly ordered crystals, without zero-point energy, spin–orbit coupling, a Hubbard U or long-range dispersion forces. VASP gives the energies, forces and stresses, and our own optimiser moves the atoms and the cell, with the stress corrected for the finite cutoff. In our tests, runs on one structure settled in states up to 0.17 eV per atom apart, and volumes were up to 8% too small."}, "structure": {"cell": {"a": 3.244, "c": 13.768}, "sites": [["Nb", "4f", "1/3", "2/3", 0.583], ["Sn", "2c", "1/3", "2/3", 0.25], ["C", "2a", 0, 0, 0]], "relaxed_in": "MS2", "starting_structure": "a calculated one from the Materials Project", "before_relaxation": {"space_group": "P6_3/mmc", "cell": {"a": 3.283, "c": 13.769}, "sites": [["Nb", "4f", "1/3", "2/3", 0.5833], ["Sn", "2c", "1/3", "2/3", 0.25], ["C", "2a", 0, 0, 0]]}}, "values": {"volume_Å3_per_atom": 15.69, "density_g_per_cm3": 8.38, "formation_energy_eV_per_atom": -0.494, "band_gap_eV": 0.0, "magnetic_order": "none"}, "notes_on_the_results": {"notes": ["Relaxed Nb₂SnC: space group P6_3/mmc, 8 atoms in the primitive cell, 15.69 Å³ per atom, 8.38 g/cm³", "Neighbours: Nb has 3 C at 2.19 Å, 9 Nb (3 at 2.95 and 6 at 3.24 Å) and 3 Sn at 2.97 Å. Sn has 6 Nb at 2.97 Å and 6 Sn at 3.24 Å [anticuboctahedron]. C has 6 Nb at 2.19 Å [CNb₆ octahedron, angles 85 to 95°].", "Formation energy: −0.494 eV per atom, from bcc Nb (space group Im-3m), white Sn (space group I4_1/amd; MS2 puts this form 43 meV per atom lower than grey Sn) and graphite (space group P6_3/mmc).", "Magnetism: no moments. No lower state came from starting with parallel spins.", "Band gap (MS2): none, so it is a metal. The density of states at the Fermi level, averaged over about 0.1 eV, is 0.41 per eV per atom."]}, "run_times": {"this_calculation": ["VASP, MS2 single point, 4 runs (8 atoms): from 2.0 min (72 k-points, spin-polarised, light settings) to 3.6 min (300 k-points, spin-polarised, light settings) on 4 vCPUs, summing to 11 min.", "The learned potential PET-OMat, finite-difference Hessian to precondition DFT's relaxation, 2 runs (8 atoms): 10 to 13 s each on 4 vCPUs.", "VASP, MS2 relaxation, 2 runs (8 atoms): 3.3 min (243 k-points, 4 steps) and 5.0 min (432 k-points, 3 steps) on 16 vCPUs (AMD EPYC).", "VASP, MS2 single point with band energies (8 atoms, 432 k-points, bands at 96 k-points): 4.3 min on 16 vCPUs (Intel Xeon).", "Together these used 4.1 vCPU-hours."]}}